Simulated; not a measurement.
{"formula": "In2O3", "space_group": "Ia-3", "property": "point defect", "of": {"defect": "V on In's site", "site": ["In", "24d", 0.2839, 0, 0.25]}, "method": {"name": "r²SCAN supercell at one k-point, searched from several starting structures in PBEsol, corrected for its size, and set against HSE06's band edges, with the energies of the states that are stable or nearly so from a larger supercell of 160 atoms", "program": "VASP 6.6.1, with our DFT code for the band edges and the permittivity, and pydefect 0.10.1 for the correction", "known_error": "Twenty-nine levels of Ti to Cu, nearly all in tetrahedral semiconductors, were 0.2 eV from measured ones on average, but both in gaps of over 3.5 eV were 0.8 too high; formation energies were 0.5 eV off for Schottky and Frenkel pairs, nearly all in halides, and a like calculation of neutral oxygen vacancies was 0.8 eV off; those tests had no larger supercell."}, "notes": ["Only the nearest neighbours are listed, so longer bonds may be left out. An element's sites are numbered in the order in which the structure lists them. HSE06 often makes so wide a gap too narrow, by a few tenths of an eV or, in the widest, by over 2 eV, so levels may lie further from one edge or both than is given, and one just inside the true gap may be missed. The edges' error also passes into the formation energies of charged states, and of those with a shallow or localised carrier.", "The remaining notes are on the crystal's structure and ground state.", "The gap of an oxide of Zn, Cd, In or tetravalent Sn in r²SCAN is often half the real one."], "caution": "Some of these results are doubtful; see the notes after them.", "values": {"host_band_gap_eV": 2.6, "stable_charges": [2, 1, 0], "further_charges_may_be_stable": true, "transition_levels": [{"charges": "+2/+1", "above_valence_band_eV": 1.66, "below_conduction_band_eV": 0.93, "kind": "electron localised at the defect"}, {"charges": "+1/0", "above_valence_band_eV": null, "below_conduction_band_eV": null}], "formation_energy_with_fermi_level_at_valence_band_top_eV": {"+2": -4.15, "+1": -2.49, "0": null}, "formation_energy_with_fermi_level_in_mid_gap_eV": -1.55, "growth_for_these_energies": {"favours_the_defect": "most", "chemical_potentials_from_elements_at_0_K_eV": {"V": -2.03, "In": -0.03}, "in_equilibrium_with": ["solid V₂O₃ from the Materials Project"]}, "unpaired_electrons": {"+2": 0, "+1": 1}, "capture_of_a_carrier": {"charge_before": 1, "captures": "hole", "zero_phonon_line_eV": 1.66, "relaxation_energy_eV": 0.65, "mean_phonon_energy_meV": 66, "huang_rhys_factor": 9.9, "classical_barrier_to_nonradiative_capture_eV": 0.39, "emission_peak_if_radiative_eV": 1.01, "emission_width_at_300_K_eV": 0.53}}, "structure": {"cell": {"a": 10.158}, "sites": [["In", "8a", 0, 0, 0], ["In", "24d", 0.2839, 0, 0.25], ["O", "48e", 0.0954, 0.1402, 0.6321]], "relaxed_in": "r²SCAN", "starting_structure": "a measured one from the Crystallography Open Database"}, "ground_state": {"method": "r²SCAN", "program": "our DFT code", "energy_above_hull_meV_per_atom": 0, "magnetic_order": "none"}, "notes_on_the_results": {"notes": ["Charges from +2 to 0 were calculated, in a supercell of 80 atoms whose images lie 10.2 Å apart. There, at one mean-value k-point, away from Γ, VASP relaxed 27 defect structures with PBEsol, and then, with r²SCAN, the best at each charge that the defect held. A relaxation stops, often at its first step in the second functional, once it is predicted to gain under 4 meV more in the first or 8 meV in the second, and that gain is counted. One that runs out of steps may have up to 50 meV left. The size correction (after Kumagai and Oba) uses a static permittivity of 10.5. Each of two sites of In had its own search through the charges. The numbers here are for the site In2, on which the defect costs least in PBEsol at a charge of +2.", "Aligned by the mean electrostatic potential, HSE06's valence-band top lies 0.72 eV below r²SCAN's, and its conduction-band bottom 0.21 eV above r²SCAN's, whose gap is 1.66 eV with the supercell's settings. Unless it is said below, a deep level stays put while those edges move, so its depth changes by that edge's shift.", "With r²SCAN, VASP also relaxed the states that are stable or nearly so in a larger supercell, of 160 atoms whose images lie 14.4 Å apart, and corrected them likewise. That changed their energies by −0.06 eV at +2, −0.04 eV at +1, −0.04 eV at +1 with the electron trapped and −0.01 eV at 0. The results include those changes, while the structures, the relaxation that follows a capture and any other state's energy are the first cell's. Counting from the valence-band top, the first cell alone gave (+2/+1) at 1.64 eV; (+1/0) not settled.", "At the level (+2/+1) the electron is localised on a single V (one with 6 O neighbours). Its energy is taken from the orbital that it fills, in the distorted cell with that orbital empty, since r²SCAN would spread it out, and moves with the conduction-band bottom from r²SCAN to HSE06. The level (+1/0) isn't given: a further electron may well be held like the one before it, but this method can't show how deeply. It isn't known whether the defect can turn negative.", "At a charge of +2, it has 6 O at 1.82 to 2.18 Å, where In had 6 O at 2.14 to 2.23 Å. At a charge of +1 the defect has the localised electron. 82% of its orbital is on one V. The V's 6 bonds to O, of 1.82 to 2.18 Å, lengthen by between 0.01 and 0.08 Å.", "At a charge of +1 the defect can capture a hole from the valence-band top, which frees 1.66 eV. The atoms then move, by 1.5 amu^½ Å in mass-weighted distance, and give 0.65 eV to phonons, so the emission peaks at 1.01 eV. Of that relaxation, 0.29 eV is the correction for the cell's size, mostly for the ions' polarisation beyond it. The motion and its forces are only those within the cell. By the forces that set off that motion, the phonons' mean energy is 66 meV, and so the Huang–Rhys factor is 9.9. That makes the band 0.49 eV wide at half its height in the cold, and 0.53 eV at 300 K. The two states' parabolas cross 0.39 eV up, which is the classical barrier to capture without light. Any error in HSE06's gap passes into these energies. Stiff modes rule the phonons' mean energy, so the Huang–Rhys factor is a lower bound. This isn't the light of a transition within V's own d or f shells, which wasn't calculated. The hole is taken from its band's edge, though by this method it first traps itself in this crystal, by 0.34 eV, which would lower the zero-phonon line by as much. In our tests in GaN, this method's emission peaks were 0.15 to 0.9 eV too low.", "At a charge of 0 at least one starting structure didn't settle, or rearranged the whole cell, and is left out. Where V has a partly filled d or f shell, its levels are less sure, since r²SCAN misplaces such a shell.", "The levels on the other site are only for information, and are from r²SCAN's energies in the first supercell, counted from HSE06's valence-band top. On In1 it costs 0.47 eV more in mid-gap, and has (+2/+1) at 1.56 eV; (+1/0) at 2.53 eV.", "These further numbers aren't settled. By r²SCAN's own states, at +2, +1 and 0, without the trapped one, (+1/0) lies 0.03 eV inside the conduction band.", "These numbers aren't settled, and are only for information. With the Fermi level at the valence-band top, the formation energy came out at 0.08 eV or less at a charge of 0. A bound isn't a run's energy, but that of the next charge with a weakly bound carrier added.", "O₂ is taken as no richer than at 1000 K and 1 bar, and all else is at 0 K. With the Fermi level less than 2.49 eV above the valence-band top its energy is below zero, so it would form until it had pushed the Fermi level back."]}, "run_times": {"this_property": ["Our DFT code, r²SCAN single point (40 atoms, 3×3×3 k-mesh): 7 s on 4 vCPUs (AMD EPYC).", "Our DFT code, HSE06 single point with band energies (40 atoms, 3×3×3 k-mesh, bands at 4 k-points): 1.7 min on 32 vCPUs (AMD EPYC).", "Our DFT code, r²SCAN single point with band energies (40 atoms, 32 k-points, bands at 4 k-points): 18 s on 4 vCPUs (AMD EPYC).", "Our DFT code, r²SCAN DFPT Γ-point phonons, permittivity and Born charges with their ground state (40 atoms, 3×3×3 k-mesh, 3×3×3 k-mesh for the density and further k-points of its own for the field's response): 2.6 min on 16 vCPUs (AMD EPYC).", "pydefect, finite-size charge corrections, 23 runs: 3 to 10 s each on 4 vCPUs, summing to 91 s.", "Its runs, timed or not, include those on the perfect crystal, and any on an element, but not those behind its hull of competing phases."]}}